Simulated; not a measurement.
{"formula": "Na2B4O7", "space_group": "P-1", "property": "relaxed structure and ground state", "method": {"name": "vdW-DF3-opt2", "program": "VASP 6.6.1", "in_general": "The crystal is relaxed with density functional theory in VASP, a plane-wave PAW code, using vdW-DF3-opt2, a nonlocal van der Waals functional, with spin. DFT starts from a learned potential's guess (PET-MAD or PET-OMat) where that lies near the starting structure, and from the starting structure too where the guess goes far. A few collinear magnetic orders are tried wherever a moment survives, and the relaxation keeps the starting symmetry unless such an order lowers it. All this is at 0 K, for perfectly ordered crystals, without zero-point energy, spin–orbit coupling or a Hubbard U. VASP gives the energies, forces and stresses, and our own optimiser moves the atoms and the cell, with the stress corrected for the finite cutoff."}, "values": {"volume_Å3_per_atom": 11.21, "density_g_per_cm3": 2.29, "formation_energy_eV_per_atom": -2.481, "band_gap_eV": 4.42, "least_direct_gap_eV": 4.47, "magnetic_order": "none"}, "structure": {"cell": {"a": 6.526, "b": 8.589, "c": 10.457, "alpha": 93.33, "beta": 94.87, "gamma": 90.6}, "sites": [["Na", "2i", 0.0291, 0.038, 0.2656], ["Na", "2i", 0.0571, 0.5783, 0.6445], ["Na", "2i", 0.3234, 0.1598, 0.4806], ["Na", "2i", 0.3899, 0.3731, 0.8846], ["B", "2i", 0.1108, 0.324, 0.0764], ["B", "2i", 0.1548, 0.7369, 0.0937], ["B", "2i", 0.1742, 0.7795, 0.4784], ["B", "2i", 0.249, 0.7408, 0.87], ["B", "2i", 0.3465, 0.5536, 0.3712], ["B", "2i", 0.3847, 0.8129, 0.3019], ["B", "2i", 0.4305, 0.322, 0.2297], ["B", "2i", 0.4485, 0.9505, 0.7835], ["O", "2i", 0.028, 0.8223, 0.5508], ["O", "2i", 0.0247, 0.7087, 0.8366], ["O", "2i", 0.0501, 0.3085, 0.9444], ["O", "2i", 0.1897, 0.7998, 0.2163], ["O", "2i", 0.1966, 0.6125, 0.4481], ["O", "2i", 0.2831, 0.9061, 0.8456], ["O", "2i", 0.3023, 0.7194, 0.0095], ["O", "2i", 0.3083, 0.3693, 0.1107], ["O", "2i", 0.3191, 0.8765, 0.4274], ["O", "2i", 0.3519, 0.3965, 0.3483], ["O", "2i", 0.3575, 0.637, 0.7856], ["O", "2i", 0.3985, 0.1516, 0.2463], ["O", "2i", 0.4503, 0.1005, 0.7451], ["O", "2i", 0.4708, 0.6549, 0.3165]], "relaxed_in": "vdW-DF3-opt2", "starting_structure": "a measured one from the Crystallography Open Database", "before_relaxation": {"space_group": "P-1", "cell": {"a": 6.549, "b": 8.626, "c": 10.491, "alpha": 93.25, "beta": 94.87, "gamma": 90.84}, "sites": [["Na", "2i", 0.0229, 0.0362, 0.2725], ["Na", "2i", 0.0608, 0.5781, 0.6437], ["Na", "2i", 0.3247, 0.1606, 0.4823], ["Na", "2i", 0.3898, 0.367, 0.8875], ["B", "2i", 0.1079, 0.3192, 0.0778], ["B", "2i", 0.1555, 0.7444, 0.0909], ["B", "2i", 0.1715, 0.7778, 0.4741], ["B", "2i", 0.2507, 0.7399, 0.8685], ["B", "2i", 0.3445, 0.556, 0.3666], ["B", "2i", 0.3817, 0.8155, 0.2994], ["B", "2i", 0.4291, 0.3227, 0.2288], ["B", "2i", 0.4489, 0.9466, 0.7797], ["O", "2i", 0.0253, 0.8189, 0.5449], ["O", "2i", 0.0281, 0.7053, 0.8351], ["O", "2i", 0.049, 0.2966, 0.9473], ["O", "2i", 0.1913, 0.8067, 0.2124], ["O", "2i", 0.1965, 0.6127, 0.4443], ["O", "2i", 0.284, 0.9026, 0.8408], ["O", "2i", 0.3016, 0.7226, 0.008], ["O", "2i", 0.3049, 0.3636, 0.1101], ["O", "2i", 0.3144, 0.8756, 0.4243], ["O", "2i", 0.3513, 0.4007, 0.345], ["O", "2i", 0.3607, 0.6348, 0.7879], ["O", "2i", 0.4005, 0.1544, 0.2497], ["O", "2i", 0.4516, 0.096, 0.7425], ["O", "2i", 0.4653, 0.6584, 0.3116]]}}, "measured": ["Measured at 298 K: a = 6.549 Å, b = 8.626 Å, c = 10.491 Å, α = 93.25°, β = 94.87° and γ = 90.84° (Nishiyasu and Kyono, Journal of Mineralogical and Petrological Sciences, 2023; COD 1570775). The relaxed volume is 1.1% smaller. In the measured cell, the relaxed fractional coordinates put every atom within 0.11 Å of its measured place."], "notes_on_the_results": {"notes": ["Relaxed Na₂B₄O₇: space group P-1, 52 atoms in the primitive cell, 11.21 Å³ per atom, 2.29 g/cm³", "Neighbours: Na1 has 6 O at 2.26 to 2.86 Å [1 more O at 3.33 Å]. Na2 has 6 O at 2.27 to 2.69 Å. Na3 and Na4 have 7 O at 2.30 to 2.94 Å [more O from 3.25 Å]. B1, B2, B3, B5 and B8 have 3 O at 1.31 to 1.46 Å. B4, B6 and B7 have 4 O at 1.44 to 1.50 Å. O1 has 1 B at 1.31 Å and 3 Na (1 at 2.26, 1 at 2.30 and 1 at 2.37 Å). O2, O5, O10, O11 and O12 have 2 B at 1.36 to 1.50 Å (117 to 124° apart) and 2 Na at 2.27 to 2.69 Å. O3, O4, O6 and O7 have 2 B at 1.36 to 1.49 Å (118 to 130° apart) and 1 Na at 2.33 to 2.42 Å. O8 and O14 have 2 B at 1.36 to 1.50 Å (114 to 124° apart) and 2 Na (1 at 2.36 to 2.47 and 1 at 2.81 to 2.94 Å). O9 has 2 B at 1.41 and 1.49 Å (113° apart) and 3 Na (1 at 2.46, 1 at 2.48 and 1 at 2.86 Å). O13 has 2 B at 1.37 and 1.44 Å (129° apart) and 2 Na at 2.74 and 2.89 Å. The shortest Na–B distance is 2.67 Å and Na–Na 2.96 Å.", "Formation energy: −2.481 eV per atom, from bcc Na (space group Im-3m), α-rhombohedral B (space group R-3m) and O₂ molecules.", "Magnetism: no moments survive from a start with parallel spins.", "Band gap (vdW-DF3-opt2): 4.42 eV, indirect, from the zone-boundary point k = (0, 0.5, −0.5) to Γ. The least direct gap is 4.47 eV, at Γ. Here k is in the reciprocal axes of the conventional cell."]}, "run_times": {"this_calculation": ["The learned potential PET-MAD, first guess at the structure, which DFT may not use (52 atoms): 20 s on 4 vCPUs (Intel Xeon).", "VASP, vdW-DF3-opt2 single point, 2 runs (52 atoms): 3.3 min (12 k-points, spin-polarised, light settings) and 6.8 min (40 k-points) on 32 vCPUs.", "The learned potential PET-OMat, finite-difference Hessian to precondition DFT's relaxation (52 atoms): 40 s on 4 vCPUs (AMD EPYC).", "VASP, vdW-DF3-opt2 relaxation (52 atoms, 12 k-points, 4 steps): 6.8 min on 32 vCPUs (Intel Xeon).", "VASP, vdW-DF3-opt2 single point with band energies (52 atoms, 18 k-points, bands at 101 k-points): 18 min on 32 vCPUs (AMD EPYC).", "Together these used 19 vCPU-hours."]}}